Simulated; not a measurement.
{"formula": "C8H8N2O2", "space_group": "P-1", "property": "band gap", "method": {"name": "HSE06, without phonons or spin–orbit coupling, but for the values that name the coupling", "program": "dft", "known_error": ""}, "structure": {"cell": {"a": 6.954, "b": 7.388, "c": 7.931, "alpha": 58.54, "beta": 82.01, "gamma": 76.63}, "sites": [["C", "2i", 0.0313, 0.2401, 0.4731], ["C", "2i", 0.0649, 0.7681, 0.2057], ["C", "2i", 0.1211, 0.7554, 0.374], ["C", "2i", 0.2042, 0.7608, 0.0656], ["C", "2i", 0.3203, 0.7369, 0.3996], ["C", "2i", 0.4042, 0.7414, 0.0922], ["C", "2i", 0.4468, 0.2622, 0.0575], ["C", "2i", 0.461, 0.7304, 0.2601], ["H", "2i", 0.0898, 0.2155, 0.8151], ["H", "2i", 0.1557, 0.3359, 0.1208], ["H", "2i", 0.1576, 0.7691, 0.9364], ["H", "2i", 0.2178, 0.4564, 0.8675], ["H", "2i", 0.3641, 0.729, 0.5294], ["H", "2i", 0.3694, 0.9284, 0.7081], ["H", "2i", 0.3858, 0.2788, 0.7182], ["H", "2i", 0.391, 0.1788, 0.3445], ["O", "2i", 0.0295, 0.6966, 0.6951], ["O", "2i", 0.2102, 0.176, 0.522], ["N", "2i", 0.2599, 0.349, 0.01], ["N", "2i", 0.4997, 0.1769, 0.2414]], "relaxed_in": "r²SCAN+rVV10", "starting_structure": "a measured one from the Crystallography Open Database"}, "values": {"band_gap_eV": 3.94, "gap_type": "direct", "valence_top_at": "Γ", "conduction_bottom_at": "Γ", "least_direct_gap_eV": 3.94, "band_gap_with_spin_orbit_eV": 3.94}, "ground_state": {"method": "r²SCAN+rVV10", "program": "dft", "energy_above_hull_meV_per_atom": 132, "band_gap_eV": 3.2, "magnetic_order": "none"}, "notes_on_the_results": {"notes": ["Spin–orbit coupling doesn't change the gap in r²SCAN on this structure, and so is taken not to change HSE06's."]}, "run_times": {"this_property": ["HSE06 single point with band energies (40 atoms, 18 k-points, bands at 6 k-points): 19 s on 16 vCPUs (Intel Xeon).", "r²SCAN single point, 2 runs (40 atoms): 10 s (36 k-points) and 12 s (120 k-points) on 16 vCPUs (Intel Xeon).", "r²SCAN single point with band energies, 2 runs (40 atoms, 36 k-points): 5 s (bands at 15 k-points) and 16 s (bands at 124 k-points) on 16 vCPUs (Intel Xeon).", "r²SCAN+SOC single point with band energies (40 atoms, 36 k-points, with a search for the band edges over many further k-points): 24 s on 16 vCPUs (Intel Xeon).", "Together these used 23 vCPU-minutes.", "Of these, the runs added for a study of the band edges with spin–orbit coupling (methods run: r²SCAN, r²SCAN+SOC) used 18 vCPU-minutes.", "A calculation may also rest on runs that weren't added for it."]}}